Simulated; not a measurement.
{"formula": "CoTaSe2", "space_group": "P2_1/c", "property": "orbital make-up of the electronic states", "method": {"name": "r²SCAN+rVV10, with Löwdin's projections of the states", "program": "our DFT code", "known_error": "In our tests on 61 crystals, our DFT code and VASP agreed within 0.05 eV on a centre and 1 point on a share nine times in ten, but another choice of orbitals often changes a share by 10 to 60% of itself, and typically moves a centre by 0.1 eV, or by 0.3 for an early metal's d and 0.7 for a metal's p."}, "notes": ["Our DFT code projects the states on free atoms' orbitals, made orthogonal by Löwdin's method, and our own script averages over energy, so counts and shares are approximate.", "A shell's centre is the mean energy of the middle 80% of its filled states, over all its element's atoms, and its marks are the means around their 10% and 90% points. Its count includes its share of the bonds, so a formally empty shell has one too.", "Energies are from the Fermi level, and states are counted down to −12 eV, or −17 for Ta 5d and Se 4p. A shell may have gaps between its marks, so its centre is a mean and needn't be a level. Weight in a distant band can pull a mark far out, and the centre too.", "Densities of states are of both spins, and are converged to about 5%, except beside narrow peaks and in dips. Those at the Fermi level are averaged over about 0.1 eV, so beside a steep edge they take in its tail.", "The rest of the states lies in shells that aren't named, such as most elements' outer s, or in no orbital, as between the atoms. Most metals' empty p shells aren't projected on, so their neighbours' counts and shares take in part of that weight.", "These states are calculated without spin–orbit coupling, which would split Se 4p and Ta 5d.", "The remaining notes are on the crystal's structure and ground state.", "r²SCAN+rVV10 can give a metal moments that are too large, or that the real one lacks, and can choose the wrong order.", "r²SCAN puts the magnetic metals Cr, Fe and Co too low in energy beside many of their compounds, so this crystal's energy above the hull may be too high."], "caution": "The crystal's structure or ground state is in some doubt; see the notes after the results.", "values": {"filled_shells": {"Co 3d": {"electrons_per_atom": 7.8, "centre_eV": -2.29, "lower_mark_eV": -4.6, "upper_mark_eV": -0.7}, "Ta 5d": {"electrons_per_atom": 4.0, "centre_eV": -3.41, "lower_mark_eV": null, "upper_mark_eV": -0.7}, "Se 4p": {"electrons_per_atom": 4.4, "centre_eV": -4.24, "lower_mark_eV": -6.4, "upper_mark_eV": -1.6}}, "states_at_the_fermi_level_per_eV_per_atom": 0.1, "mean_states_per_eV_per_atom_in_ranges_from_the_fermi_level": {"−1.5 to 0 eV": 0.7, "−0.3 to 0 eV": 0.47, "0 to 0.3 eV": 0.24, "0 to 1.5 eV": 0.52}, "shares_at_the_fermi_level_percent": {"Ta 5d": 45, "Co 3d": 35, "Se 4p": 16, "the rest": 5}, "states_at_the_fermi_level_per_eV_per_atom_of_its_element": {"Co 3d": 0.14, "Ta 5d": 0.18, "Se 4p": 0.031}}, "structure": {"cell": {"a": 7.607, "b": 6.063, "c": 7.632, "beta": 117.92}, "sites": [["Co", "4e", 0.1175, 0.151, 0.0593], ["Ta", "4e", 0.026, 0.5263, 0.8204], ["Se", "4e", 0.2207, 0.7526, 0.1472], ["Se", "4e", 0.3145, 0.2516, 0.4046]], "relaxed_in": "r²SCAN+rVV10", "starting_structure": "a calculated one from the Alexandria database"}, "ground_state": {"method": "r²SCAN+rVV10", "program": "our DFT code", "energy_above_hull_meV_per_atom": 137, "magnetic_order": "antiferromagnetic"}, "notes_on_the_results": {"notes": ["Part of Ta 5d lies far down, among the s bands, which pull its lower mark down to −8.4 eV, so that isn't given as a value.", "Within 1.5 eV of the Fermi level the density of states, per eV and atom and averaged over about 0.1 eV, is highest (1.11) at the lower end of that range. Within 1.5 eV of the Fermi level it is lowest (0.085) at +0.05 eV.", "The remaining notes are on the crystal's structure and ground state.", "The ground state's bands, in r²SCAN+rVV10, touch or overlap only slightly, and that functional can close a real gap."]}, "run_times": {"this_property": ["Our DFT code, r²SCAN+rVV10 single point with density of states (16 atoms, 6×6×6 k-mesh, 1,100-point k-mesh for the density of states, spin-polarised): 6.3 min on 16 vCPUs (Intel Xeon)."]}}